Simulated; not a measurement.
{"formula": "KNaPaF6", "space_group": "P-3", "property": "band gap", "method": {"name": "HSE06, without phonons or spin–orbit coupling", "program": "dft", "known_error": "We have no test on such magnets, and in our tests on four magnetic dioxides of actinides HSE06 missed the measured gap by 0.3 eV on average."}, "notes": ["Spin–orbit coupling, which is left out, splits a partly filled f shell, and may change this gap markedly.", "Coordinates of k are in the reciprocal axes of the conventional cell.", "The remaining notes are on the crystal's structure and ground state.", "Few compounds of Pa have been made, so a missing competing phase is likelier than usual.", "A partly filled 5f shell has several states in r²SCAN, and a calculation can end in one that is up to 0.1 eV per atom above the lowest, with another gap and another ranking of the magnetic orders.", "r²SCAN puts the filled 5f levels of protactinium too high and the empty ones too low, so the real gap may be much wider than r²SCAN's, as it was by 1.5 to 2 eV in our tests of three dioxides.", "r²SCAN can choose the wrong magnetic order, or give one to a crystal that really has none."], "caution": "The crystal's structure or ground state is in some doubt; see the notes after the results.", "values": {"band_gap_eV": 3.42, "gap_type": "direct", "valence_top_at": "L", "conduction_bottom_at": "L", "least_direct_gap_eV": 3.42, "band_gap_with_spin_orbit_eV": null, "sizes_of_the_largest_moments_within_atomic_spheres_μB": {"Pa": 0.81}}, "structure": {"cell": {"a": 6.248, "c": 7.808}, "sites": [["K", "2d", "1/3", "2/3", 0.1136], ["Na", "2c", 0, 0, 0.2743], ["Pa", "2d", "1/3", "2/3", 0.6261], ["F", "6g", 0.077, 0.389, 0.4018], ["F", "6g", 0.1102, 0.3815, 0.824]], "relaxed_in": "r²SCAN", "starting_structure": "a guess, made by putting other elements into another crystal's structure, and relaxing or resizing it with learned potentials"}, "ground_state": {"method": "r²SCAN", "program": "dft", "energy_above_hull_meV_per_atom": 0, "band_gap_eV": 1.13, "band_gap_with_spin_orbit_eV": 0.96, "magnetic_order": "antiferromagnetic"}, "notes_on_the_results": {"notes": ["The valence bands are as high at a point near k = (0.67, −0.33, 0.06), to within 0.01 eV.", "The conduction bands are as low at A, to within 0.01 eV.", "HSE06 with spin–orbit coupling isn't set up here for magnets. The change that the coupling makes in r²SCAN would leave a gap of 3.25 eV, but what it does to this partly filled shell there needn't hold in HSE06.", "The remaining notes are on the crystal's structure and ground state.", "The ground state's moments on protactinium are the spins alone, without the orbital moments that spin–orbit coupling brings. The real moments on protactinium, and their order, may be quite different, or they may vanish."]}, "run_times": {"this_property": ["HSE06 single point with band energies, 2 runs (18 atoms, 36 k-points, bands at 4 k-points, spin-polarised): 2.3 to 5.1 min each on 16 vCPUs.", "PBEsol+U single point, 2 runs (18 atoms, 12 k-points, spin-polarised): 16 to 20 s each on 4 vCPUs (Intel Xeon).", "PBEsol+U search for the lowest filling of the orbitals (18 atoms, 12 k-points, spin-polarised, light settings): 1.9 min on 4 vCPUs (Intel Xeon).", "Together these used 2.1 vCPU-hours."]}}